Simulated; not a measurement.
{"film": "organosilicate glass (SiCOH) with CH₂ as a quarter of its bridges", "guest": "V", "charge": "+1", "method": "Plane-wave PAW DFT in our DFT code, at Γ, in fixed periodic cells with one added atom of the guest. Many starts were proposed by a learned potential, and r²SCAN found every structure here, with a cutoff of 330 eV, coarse grids and a held total spin. Energies are single points at those structures, with a free spin and the program's search for lower electronic states, in r²SCAN, r²SCAN+rVV10 and PBEsol at 570 eV, and in HSE06 and DD-PBE0 at 510 eV. (The cutoffs are smooth, and the program's warnings quote their upper ends, 10% higher.) Another method may prefer another site, spin or path than r²SCAN's. DD-PBE0 is PBE0 with 1/ε∞ of exact exchange, here 0.44. A full shell with a wide gap was tested for a magnetic state only in r²SCAN. There is no spin–orbit coupling, and no thermal or zero-point term. A cell's highest filled and lowest empty Kohn–Sham levels are given where they lie at the guest, shifted for its images, which can put them outside the gap.", "cells": "The film is modelled by 5 periodic cells, with no surface, which were chosen from 12 for a low energy and a wide gap. Each was built from chosen groups, with no dangling bond, by Wooten, Winer and Weaire's bond switching on our own rough springs, at a chosen 1.75 g/cm³, so its chemistry is assumed, and a deposited film has more defects. The learned potential PET-MAD-S 1.6 then relaxed each, with or without a brief anneal, and kept whichever of 50 or more local disturbances lowered it, and r²SCAN+rVV10 relaxed it to zero stress. This record uses 3 of them.", "check_against_measurements": "This film and charge haven't been checked. In the method's main check, which it missed, singly charged ions' barriers in SiO₂ and As₂Se₃ were about a quarter too low. Six looser comparisons were from 56% too low to 31% too high, and four disputed or doubtful measurements were missed by factors of 2 to 9.", "known_errors": "Cells' barriers scatter by a median 21% of their mean. A missed chain leaves a barrier too high, and a missed site too low. Searched twice as hard from another seed, 11 barriers under 2.8 eV moved by a mean of 7% (37% at worst). Higher ones are usually too high: 11 moved by a mean of 12% (39% at worst), mostly downwards. The RPA, at r²SCAN's structures, differed from 113 full shells' barriers by a mean of 4%, and VASP's r²SCAN from 14 barriers by 1%. In cells four times as large, 9 barriers at charge +1 moved by a mean of 1.4%, and 3 other saddles weren't found again. Real films have rarer and deeper traps, and other defects, than a few small cells do.", "film_alone": {"atoms_in_a_cell": {"Si": 32, "C": 16, "O": 48, "H": 32}, "density_g_per_cm3": 1.85, "r²SCAN_permittivity_at_Γ_as_a_median_of_three_cells": {"static": 3.51, "optical": 2.25}, "gap_at_Γ_eV": {"r²SCAN": 5.6, "r²SCAN+rVV10": 5.43, "PBEsol": 5.04, "HSE06": 6.34, "DD-PBE0": 8.67}}, "definitions": "A cell's barrier is the highest top on the lowest chain of hops found that takes the guest from its lowest site to a site at least 10 Å away, and counts from the lowest site. The search, in r²SCAN, pulled the guest from the low sites in many directions, ran elastic bands between some of them, converged the saddles that mattered, and relaxed to both sides of each. The other methods were run only at the first site and r²SCAN's one or two highest tops, so they can miss their own highest. It's that atom's own barrier, with no field and no other defect. The charge is the whole cell's, and the barrier has no correction for its images. The film's strain energy is that of its atoms as they stand, with the guest taken away, over the untouched film. Its lasting change compares the last site with the first, each emptied and relaxed. Two of the film's atoms count as bonded up to 0.33 Å over their covalent radii's sum, unless both are Si, Ge, B or P and they share two or more N, O or C neighbours. A bond is listed as broken or made only if their distance also changes by over 0.5 Å, and a metal's contacts with metals, Si or Ge aren't listed.", "this_charge's_mean_energy_over_the_stablest_at_mid-gap_eV": {"r²SCAN": 0.0, "HSE06": 0.0}, "mean_barrier_eV": {"r²SCAN": 1.23, "r²SCAN+rVV10": 1.24, "PBEsol": 1.16, "HSE06": 1.11, "DD-PBE0": 1.12}, "methods_spread_percent_of_r²SCAN's": 11, "methods_agree_on_the_cells'_order": true, "rates": {"about": "log₁₀ of the rate a second of such a move, from each method's mean barrier, with an assumed prefactor of 10¹³ a second, no field, and the film and the charge unchanged. An error of 0.2 eV is 1.5 powers of ten at 400 °C.", "100 °C": {"r²SCAN": -3.6, "r²SCAN+rVV10": -3.7, "PBEsol": -2.7, "HSE06": -2.0, "DD-PBE0": -2.1, "r²SCAN's_slowest_and_fastest_cells": [-7.7, -0.3]}, "400 °C": {"r²SCAN": 3.8, "r²SCAN+rVV10": 3.7, "PBEsol": 4.3, "HSE06": 4.7, "DD-PBE0": 4.6, "r²SCAN's_slowest_and_fastest_cells": [1.5, 5.6]}}, "by_cell": {"cell 1": {"search": "183 pulls and 9 bands met 82 sites and 17 converged saddles, in 5,791 force calls, of which the last 3,788 gained little or nothing.", "barrier_eV": {"r²SCAN": 1.18, "r²SCAN+rVV10": 1.19, "PBEsol": 1.01, "HSE06": 1.12, "DD-PBE0": 1.18}, "r²SCAN": {"lowest_site": {"film's_bonds_changed": "none", "neighbours_Å": "O 2.22, O 2.27, O 2.28, O 2.30", "guest's_Bader_charge_e": 0.94, "cell's_moment_μB": 4.0, "guest's_Hirshfeld_moment_μB": 3.52, "highest_filled_level": {"over_the_film's_valence_edge_eV": 2.61, "share_on_the_guest": 0.86}, "film's_strain_energy_eV": 0.63, "atoms_within_3.6_Å_of_the_guest_xyz": "O -0.50 2.11 0.49; O -0.05 -2.25 -0.34; O -2.09 0.21 0.89; O 2.12 0.50 -0.74; Si -2.13 1.83 0.49; Si 1.32 -2.50 -1.20; Si -2.02 -0.57 2.37; O 1.31 -1.59 -2.54; O 2.56 -2.04 -0.28; Si 0.77 3.17 0.43; H -0.14 -2.04 2.60; C -1.17 -2.20 2.23; Si 3.30 -0.59 -0.25; Si 2.35 1.88 -1.69; O 1.32 3.00 -1.09; Si -0.84 -3.29 0.75; O -2.76 1.95 -1.00; O -1.24 0.50 3.32"}, "highest_top": {"distance_from_the_lowest_site_Å": 6.3, "film's_bonds_changed_since_then": "none", "neighbours_Å": "O 2.06, O 2.19, O 2.24, O 2.48", "guest's_Bader_charge_e": 1.0, "cell's_moment_μB": 4.0, "guest's_Hirshfeld_moment_μB": 3.36, "highest_filled_level": {"over_the_film's_valence_edge_eV": 3.26, "share_on_the_guest": 0.82}, "lowest_empty_level": {"over_the_film's_valence_edge_eV": 4.35, "share_on_the_guest": 0.8}, "film's_strain_energy_eV": 0.66, "atoms_within_3.6_Å_of_the_guest_xyz": "O 0.63 1.40 -1.37; O 0.83 -2.00 0.31; O -1.65 -1.51 -0.11; O -0.24 0.76 2.35; Si -0.57 -2.72 -0.26; O -2.78 0.82 -0.24; O 0.31 2.84 0.81; Si -2.88 -0.59 0.51; O 0.62 -0.84 -2.83; Si 1.17 0.67 -2.74; Si 1.18 2.80 -0.59; H 2.93 -0.04 1.03; Si 2.46 -2.11 -0.13; Si -1.26 -0.33 2.99; O -2.59 -0.39 2.07; Si 0.21 2.35 2.37; C 3.33 -0.48 0.10; O -0.51 -1.77 3.00; O -0.29 -3.09 -1.80"}, "hops": [{"top_eV": 1.09, "neighbours_at_the_top_Å": "H 2.02, O 2.19, O 2.22", "next_site_eV": 0.5, "neighbours_there_Å": "H 1.98, O 2.14, H 2.18, O 2.34, O 2.34", "guest_moves_Å": 3.6, "film's_largest_move_Å": 1.0, "lesser_sites_passed": 4}, {"top_eV": 0.98, "neighbours_at_the_top_Å": "H 2.09, O 2.14, O 2.20, O 2.46", "next_site_eV": 0.61, "neighbours_there_Å": "O 2.15, O 2.16, O 2.22, O 2.23, O 2.75", "guest_moves_Å": 1.8, "film's_largest_move_Å": 0.9}, {"top_eV": 1.18, "neighbours_at_the_top_Å": "O 2.06, O 2.19, O 2.24, O 2.48", "next_site_eV": 0.65, "neighbours_there_Å": "O 2.13, O 2.17, O 2.21, O 2.27", "guest_moves_Å": 2.4, "film's_largest_move_Å": 0.8}, {"top_eV": 0.94, "top_is": "the highest point of a pull or a band, as no saddle converged", "neighbours_at_the_top_Å": "O 2.13, O 2.17, O 2.19, O 2.37", "next_site_eV": 0.67, "neighbours_there_Å": "H 2.01, O 2.09, O 2.18, O 2.20", "guest_moves_Å": 1.8, "film's_largest_move_Å": 0.5, "lesser_sites_passed": 1}, {"top_eV": 1.02, "neighbours_at_the_top_Å": "O 2.10, O 2.13, H 2.25", "next_site_eV": 0.3, "neighbours_there_Å": "O 2.12, O 2.15, O 2.22", "guest_moves_Å": 1.9, "film's_largest_move_Å": 0.5}, {"top_eV": 0.73, "neighbours_at_the_top_Å": "O 2.13, O 2.43, O 2.46, O 2.56", "next_site_eV": 0.43, "neighbours_there_Å": "H 2.09, O 2.17, O 2.29, O 2.31, H 2.34", "guest_moves_Å": 0.9, "film's_largest_move_Å": 0.4}], "film's_bonds_changed_at_the_end": "none", "lasting_change_in_the_film_eV": 0.0}}, "cell 2": {"search": "10 paths that a learned potential proposed, 403 pulls (7 of them drawing together atoms of the film that had lost a bond) and 31 bands met 114 sites and 37 converged saddles, in 13,416 force calls, of which the last 3,833 gained little or nothing.", "barrier_eV": {"r²SCAN": 1.54, "r²SCAN+rVV10": 1.53, "PBEsol": 1.41, "HSE06": 1.29, "DD-PBE0": 1.24}, "r²SCAN": {"lowest_site": {"film's_bonds_changed": {"broken": {"C–H": 1}}, "neighbours_Å": "H 1.66, O 2.01, C 2.02, O 2.14, O 2.21", "guest's_Bader_charge_e": 1.62, "cell's_moment_μB": 2.0, "guest's_Hirshfeld_moment_μB": 1.92, "highest_filled_level": {"over_the_film's_valence_edge_eV": 0.56, "share_on_the_guest": 0.77}, "lowest_empty_level": {"over_the_film's_valence_edge_eV": 2.49, "share_on_the_guest": 0.71}, "film's_strain_energy_eV": 5.71, "atoms_within_3.6_Å_of_the_guest_xyz": "H -0.72 -0.83 1.24; O -0.74 1.54 -1.06; C 1.62 -0.73 -0.97; O 0.68 1.79 0.96; O -0.88 -1.28 -1.57; H 2.04 0.17 -1.43; Si -0.15 2.79 -0.09; Si 0.64 -1.73 -2.15; Si -2.52 -1.20 -1.65; Si 2.96 -1.64 -0.14; Si -1.90 1.62 -2.33; O -2.84 0.37 -1.96; Si 2.10 2.06 1.92; O -3.17 -1.63 -0.25"}, "highest_top": {"distance_from_the_lowest_site_Å": 2.6, "film's_bonds_changed_since_then": "none", "neighbours_Å": "H 1.71, O 2.14, O 2.14, H 2.21", "guest's_Bader_charge_e": 1.23, "cell's_moment_μB": 2.0, "guest's_Hirshfeld_moment_μB": 2.01, "highest_filled_level": {"over_the_film's_valence_edge_eV": 1.87, "share_on_the_guest": 0.4}, "lowest_empty_level": {"over_the_film's_valence_edge_eV": 3.03, "share_on_the_guest": 0.58}, "film's_strain_energy_eV": 1.97, "atoms_within_3.6_Å_of_the_guest_xyz": "H -0.37 1.44 -0.83; O 1.33 0.43 1.61; O 1.77 -0.88 -0.82; H -1.19 -0.10 1.86; C 0.64 1.24 -1.79; C -0.81 -1.10 2.17; H -1.17 -1.86 1.47; Si 2.28 0.61 -1.36; Si 1.08 -1.04 2.43; H 0.61 2.31 -1.99; O 0.14 -1.24 -3.02; Si -0.09 0.36 -3.26; Si 2.55 1.55 1.41; O 3.02 1.38 -0.13; Si 2.70 -2.07 -0.15; C 1.97 -2.43 1.53"}, "hops": [{"top_eV": 1.07, "neighbours_at_the_top_Å": "H 1.65, C 2.04, O 2.09, O 2.66", "next_site_eV": 0.79, "neighbours_there_Å": "H 1.65, C 2.05, O 2.06, O 2.12, H 2.27", "guest_moves_Å": 2.5, "film's_largest_move_Å": 1.9, "lesser_sites_passed": 1}, {"top_eV": 1.54, "neighbours_at_the_top_Å": "H 1.71, O 2.14, O 2.14, H 2.21", "next_site_eV": 0.27, "neighbours_there_Å": "O 2.09, O 2.17", "guest_moves_Å": 1.6, "film's_largest_move_Å": 2.9, "lesser_sites_passed": 3}, {"top_eV": 0.73, "neighbours_at_the_top_Å": "O 2.12, O 2.17", "next_site_eV": 0.15, "neighbours_there_Å": "O 2.11, O 2.16, O 2.30, O 2.35", "guest_moves_Å": 5.1, "film's_largest_move_Å": 0.3, "lesser_sites_passed": 3}, {"top_eV": 0.57, "neighbours_at_the_top_Å": "O 2.12, O 2.13", "next_site_eV": 0.33, "neighbours_there_Å": "O 2.13, O 2.22, O 2.23", "guest_moves_Å": 4.6, "film's_largest_move_Å": 0.6, "lesser_sites_passed": 3}, {"top_eV": 0.69, "neighbours_at_the_top_Å": "O 2.26, O 2.49", "next_site_eV": 0.52, "neighbours_there_Å": "O 2.27, O 2.27, H 2.28, H 2.36", "guest_moves_Å": 2.1, "film's_largest_move_Å": 0.5, "lesser_sites_passed": 1}], "film's_bonds_changed_at_the_end": {"made": {"C–H": 1}}, "lasting_change_in_the_film_eV": 0.0}}, "cell 3": {"search": "198 pulls and 13 bands met 82 sites and 20 converged saddles, in 6,504 force calls, of which the last 4,047 gained little or nothing.", "barrier_eV": {"r²SCAN": 0.99, "r²SCAN+rVV10": 1.01, "PBEsol": 1.04, "HSE06": 0.93, "DD-PBE0": 0.95}, "r²SCAN": {"lowest_site": {"film's_bonds_changed": "none", "neighbours_Å": "O 2.20, O 2.20, O 2.23, O 2.32", "guest's_Bader_charge_e": 0.94, "cell's_moment_μB": 4.0, "guest's_Hirshfeld_moment_μB": 3.52, "highest_filled_level": {"over_the_film's_valence_edge_eV": 2.5, "share_on_the_guest": 0.84}, "film's_strain_energy_eV": 0.58, "atoms_within_3.6_Å_of_the_guest_xyz": "O -1.11 1.31 -1.37; O -1.66 -0.46 1.37; O 1.28 0.57 -1.73; O 0.73 -0.50 2.15; Si -0.77 -0.10 2.70; Si 0.19 1.66 -2.35; O 0.89 -2.92 -1.45; Si -2.76 1.58 -1.38; O -0.93 1.46 3.03; Si -3.29 -0.48 1.03; Si 2.79 0.06 -2.26; H -0.45 -3.25 1.47"}, "highest_top": {"distance_from_the_lowest_site_Å": 5.7, "film's_bonds_changed_since_then": "none", "neighbours_Å": "O 2.20, O 2.21", "guest's_Bader_charge_e": 0.94, "cell's_moment_μB": 4.0, "guest's_Hirshfeld_moment_μB": 3.57, "highest_filled_level": {"over_the_film's_valence_edge_eV": 2.07, "share_on_the_guest": 0.83}, "lowest_empty_level": {"over_the_film's_valence_edge_eV": 3.42, "share_on_the_guest": 0.75}, "film's_strain_energy_eV": 0.61, "atoms_within_3.6_Å_of_the_guest_xyz": "O -0.23 0.72 -2.07; O 2.10 -0.16 0.67; H -1.65 -0.60 1.87; H -2.36 -1.27 -0.52; O 0.85 0.75 2.69; O 2.21 -0.16 -1.95; Si 2.84 -0.87 -0.64; Si 2.32 0.86 1.99; Si 1.09 0.29 -3.02; Si -1.21 2.06 -2.20; O -0.78 -2.88 1.31; O -0.60 3.05 -1.08; H 1.68 -1.87 2.21; C -1.62 -0.34 2.94; C -2.32 -2.24 -1.02; H -2.03 -2.06 -2.06; H -1.79 0.75 2.99; O 2.55 -2.45 -0.59; Si -1.15 -3.40 -0.20"}, "hops": [{"top_eV": 0.7, "neighbours_at_the_top_Å": "O 2.21, O 2.23", "next_site_eV": 0.6, "neighbours_there_Å": "O 2.29, O 2.29, O 2.35, O 2.52", "guest_moves_Å": 4.9, "film's_largest_move_Å": 0.5, "lesser_sites_passed": 3}, {"top_eV": 0.99, "neighbours_at_the_top_Å": "O 2.20, O 2.21", "next_site_eV": 0.72, "neighbours_there_Å": "H 2.20, O 2.33, O 2.34, O 2.44", "guest_moves_Å": 2.0, "film's_largest_move_Å": 0.5}, {"top_eV": 0.87, "neighbours_at_the_top_Å": "O 2.15, H 2.17, O 2.23, H 2.39, O 2.73", "next_site_eV": 0.63, "neighbours_there_Å": "H 2.14, O 2.19, O 2.22, O 2.22", "guest_moves_Å": 1.4, "film's_largest_move_Å": 0.7, "lesser_sites_passed": 1}, {"top_eV": 0.77, "neighbours_at_the_top_Å": "H 1.97, O 2.22, O 2.25, O 2.48, O 2.57", "next_site_eV": 0.35, "neighbours_there_Å": "H 2.02, O 2.15, O 2.20, O 2.21, O 2.71", "guest_moves_Å": 2.3, "film's_largest_move_Å": 0.5, "lesser_sites_passed": 1}, {"top_eV": 0.77, "neighbours_at_the_top_Å": "H 1.96, O 2.19, O 2.21, O 2.38, O 2.48", "next_site_eV": 0.68, "neighbours_there_Å": "O 2.17, O 2.19, O 2.21, H 2.22, O 2.23", "guest_moves_Å": 1.6, "film's_largest_move_Å": 0.5, "lesser_sites_passed": 1}], "film's_bonds_changed_at_the_end": "none", "lasting_change_in_the_film_eV": 0.0}}}, "doubts": ["Some of these results are doubtful; see the notes after them."], "notes_on_the_results": {"doubts": ["At the highest top in cell 2, the state in HSE06 and DD-PBE0 has a moment of about 4 μB, but the structure was found with 2.", "At the highest top in cell 2, the program questions the state or energy in HSE06 and DD-PBE0 (changed_orbitals).", "In the single step over the highest top in cell 2, one of the film's atoms moves 1.6 Å, and the guest only 0.1 Å. That may be what frees the guest, or a lower chain may avoid it."]}, "run_times": ["further relaxations at one charge, in r²SCAN at the searches' cutoff, in our DFT code, 3 runs (129 atoms): 167 to 240 s each on one H100.", "a stretch of the search for hops, in r²SCAN at the searches' cutoff, in our DFT code, 5 runs (129 atoms): 293 to 4,241 s each on one H100.", "bands that could complete a lower chain, in r²SCAN at the searches' cutoff, in our DFT code, 2 runs (129 atoms): 61 to 67 s each on one H100.", "single points in r²SCAN, with the search for lower states, in our DFT code, 9 runs (128 to 129 atoms): 149 to 797 s each on 8 vCPUs (AMD EPYC 9755).", "single points in r²SCAN, then r²SCAN+rVV10, then PBEsol, with the search for lower states, in our DFT code, 8 runs (129 atoms): 189 to 457 s each on 8 vCPUs (AMD EPYC 9755).", "single points in HSE06, then DD-PBE0, with the search for lower states, in our DFT code, 8 runs (129 atoms): 33 to 51 s each on one H100.", "relaxations of the film with the guest taken out, in r²SCAN at the searches' cutoff, in our DFT code, 3 runs (128 atoms): 187 to 217 s each on 4 vCPUs (AMD EPYC 9755).", "searches for saddles and their ends with a learned potential, and not DFT, 2 runs (129 atoms): 276 to 472 s each on one shared H100.", "saddles from proposed paths, in r²SCAN at the searches' cutoff, in our DFT code (129 atoms): 543 s on one H100."]}